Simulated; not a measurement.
{"formula": "MgCr2O4", "space_group": "Fd-3m", "property": "electronic permittivity and Born charges", "method": {"name": "HSE06 perturbation theory, with the ions held, on the structure from r²SCAN+U (U = 1 eV on Cr), in its magnetic order and averaged over that order's domains", "program": "dft", "known_error": "In our tests of HSE06 on 15 magnetic insulators, beside four in which it gave no value or didn't finish, the electronic permittivity was typically 6% from the measured one, and no crystal's mean error was much over 10%, except in two compounds of Eu, whose values were 20 and 51% too high."}, "notes": ["The indices and the reflectance, at normal incidence, hold well below the gap and above the vibrations, and the polarisability is by Clausius and Mossotti's relation.", "Tensors have x along a and y in the plane of a and b, and a Born tensor is that of the atom at its site's listed position, with a row for each direction of the field.", "The structure's stability wasn't tested in HSE06.", "The remaining notes are on the crystal's structure and ground state.", "In our tests on oxides, the gap in r²SCAN with a U missed measured ones by 0.5 eV on average, and was about as often too wide as too narrow.", "r²SCAN+U can choose the wrong magnetic order, or give one to a crystal that really has none."], "caution": "The crystal's structure or ground state is in some doubt; see the notes after the results.", "values": {"electronic_permittivity": 3.95, "refractive_index": 1.99, "principal_refractive_indices": [1.988, 1.988, 1.988], "birefringence": 0.0, "reflectance_below_the_gap": 0.109, "electronic_polarisability_Å3_per_formula_unit": 8.6, "electronic_permittivity_tensor": [[3.95, 0, 0], [0, 3.95, 0], [0, 0, 3.95]], "born_charges_e": [{"site": "Mg", "mean": 2.22}, {"site": "Cr", "mean": 2.91, "tensor": [[2.91, 0.69, 0.69], [0.69, 2.91, 0.69], [0.69, 0.69, 2.91]]}, {"site": "O", "mean": -2.01, "tensor": [[-2.01, 0.14, 0.14], [0.14, -2.01, 0.14], [0.14, 0.14, -2.01]]}]}, "measured": ["Measured: refractive index 2 (picrochromite, cubic, at 589 nm)."], "structure": {"origin_choice": 2, "cell": {"a": 8.346}, "sites": [["Mg", "8a", 0.125, 0.125, 0.125], ["Cr", "16d", 0.5, 0.5, 0.5], ["O", "32e", 0.261, 0.261, 0.261]], "relaxed_in": "r²SCAN+U (U = 1 eV on Cr)", "starting_structure": "a measured one from the Crystallography Open Database"}, "ground_state": {"method": "r²SCAN+U", "program": "dft", "energy_above_hull_meV_per_atom": 0, "magnetic_order": "antiferromagnetic"}, "notes_on_the_results": {"notes": ["The remaining notes are on the crystal's structure and ground state.", "In its magnetic order, a distortion strains the crystal by up to 0.3% and shifts atoms by up to 0.01 Å, which is averaged out in the structure that is given."]}, "run_times": {"this_property": ["HSE06 single point (28 atoms, 8 k-points, spin-polarised): 63 s on 16 vCPUs (AMD EPYC).", "HSE06 DFPT permittivity and Born charges with their ground state (28 atoms, 8 k-points, spin-polarised): 7.2 min on 16 vCPUs (AMD EPYC).", "Together these used 2.2 vCPU-hours."]}}